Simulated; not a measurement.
{"formula": "Rb2PtH4", "space_group": "P4_2/mnm", "property": "infrared spectrum", "method": {"name": "r²SCAN, from the harmonic vibrations at Γ and the Born charges", "program": "dft", "known_error": "In our tests of r²SCAN on 200 measured infrared and Raman lines of 41 crystals, half of the frequencies were within 1.6% and nine in ten within 7%, soft ones worst, but no intensity was compared with a measurement."}, "notes": ["Only a few kinds of bond are examined in naming a mode's motion, so it may also stretch others.", "The lines are at their harmonic, transverse frequencies. Stability away from Γ wasn't calculated. Intensities are areas, averaged over directions and for a mole of the formula as it's written. A relative one has the largest as 100, and is null where symmetry forbids the line. Brackets give the direction of the field that is absorbed. Only the main shares of the kinetic energy are given.", "The values leave out spin–orbit coupling.", "The remaining notes are on the crystal's structure and ground state.", "The gap in r²SCAN is typically 20 to 30% too narrow, by our tests.", "With spin–orbit coupling a gap in r²SCAN is usually too narrow, so it needn't be nearer the real one than the gap without."], "caution": "Some of these results are doubtful; see the notes after them.", "structure": {"cell": {"a": 5.866, "c": 8.422}, "sites": [["Rb", "4d", 0, 0.5, 0.25], ["Pt", "2a", 0, 0, 0], ["H", "4e", 0, 0, 0.1957], ["H", "4f", 0.1988, 0.1988, 0]], "relaxed_in": "r²SCAN", "starting_structure": "a calculated one from the Materials Project"}, "values": {"infrared_active_lines": 10, "strongest_line_cm-1": 1668, "its_intensity_km_per_mol": 1733, "total_intensity_km_per_mol": 3668, "highest_polar_longitudinal_frequency_cm-1": 1732, "lines": [{"frequency_cm-1": 47, "symmetry": "Eu (⊥ c)", "relative_intensity": 0, "raman_active": false, "kinetic_energy": "Pt 75%, Rb 23%", "motion": "shifts PtH₄ groups"}, {"frequency_cm-1": 49, "symmetry": "Eg", "relative_intensity": null, "raman_active": true, "kinetic_energy": "Rb 99%"}, {"frequency_cm-1": 54, "symmetry": "A1u", "relative_intensity": null, "raman_active": false, "kinetic_energy": "Rb 100%"}, {"frequency_cm-1": 59, "symmetry": "B1g", "relative_intensity": null, "raman_active": true, "kinetic_energy": "Rb 99%"}, {"frequency_cm-1": 69, "symmetry": "B1u", "relative_intensity": null, "raman_active": false, "kinetic_energy": "Pt 98%", "motion": "shifts PtH₄ groups"}, {"frequency_cm-1": 76, "symmetry": "Eg", "relative_intensity": null, "raman_active": true, "kinetic_energy": "Rb 100%"}, {"frequency_cm-1": 78, "symmetry": "A2u (∥ c)", "relative_intensity": 3, "raman_active": false, "kinetic_energy": "Rb 54%, Pt 46%"}, {"frequency_cm-1": 87, "symmetry": "Eu (⊥ c)", "relative_intensity": 4, "raman_active": false, "kinetic_energy": "Rb 66%, Pt 33%"}, {"frequency_cm-1": 93, "symmetry": "Eu (⊥ c)", "relative_intensity": 1, "raman_active": false, "kinetic_energy": "Rb 64%, Pt 36%"}, {"frequency_cm-1": 93, "symmetry": "B2g", "relative_intensity": null, "raman_active": true, "kinetic_energy": "Rb 100%"}, {"frequency_cm-1": 406, "symmetry": "B1g", "relative_intensity": null, "raman_active": true, "kinetic_energy": "H 99%", "motion": "turns PtH₄ groups"}, {"frequency_cm-1": 410, "symmetry": "Eg", "relative_intensity": null, "raman_active": true, "kinetic_energy": "H 100%", "motion": "turns PtH₄ groups"}, {"frequency_cm-1": 418, "symmetry": "Eg", "relative_intensity": null, "raman_active": true, "kinetic_energy": "H 99%", "motion": "turns PtH₄ groups"}, {"frequency_cm-1": 433, "symmetry": "A2g", "relative_intensity": null, "raman_active": false, "kinetic_energy": "H 100%", "motion": "turns PtH₄ groups"}, {"frequency_cm-1": 825, "symmetry": "Eg", "relative_intensity": null, "raman_active": true, "kinetic_energy": "H 100%", "motion": "bends PtH₄ groups"}, {"frequency_cm-1": 840, "symmetry": "Eu (⊥ c)", "relative_intensity": 0, "raman_active": false, "kinetic_energy": "H 100%", "motion": "bends PtH₄ groups"}, {"frequency_cm-1": 859, "symmetry": "B1u", "relative_intensity": null, "raman_active": false, "kinetic_energy": "H 99%", "motion": "bends PtH₄ groups"}, {"frequency_cm-1": 860, "symmetry": "A2u (∥ c)", "relative_intensity": 0, "raman_active": false, "kinetic_energy": "H 99%", "motion": "bends PtH₄ groups"}, {"frequency_cm-1": 872, "symmetry": "Eu (⊥ c)", "relative_intensity": 3, "raman_active": false, "kinetic_energy": "H 99%", "motion": "bends PtH₄ groups"}, {"frequency_cm-1": 872, "symmetry": "Eu (⊥ c)", "relative_intensity": 0, "raman_active": false, "kinetic_energy": "H 99%", "motion": "bends PtH₄ groups"}, {"frequency_cm-1": 1661, "symmetry": "Eu (⊥ c)", "relative_intensity": 99, "raman_active": false, "kinetic_energy": "H 99%", "motion": "stretches Pt–H antisymmetrically"}, {"frequency_cm-1": 1668, "symmetry": "A2u (∥ c)", "relative_intensity": 100, "raman_active": false, "kinetic_energy": "H 99%", "motion": "stretches Pt–H antisymmetrically"}, {"frequency_cm-1": 1688, "symmetry": "B1u", "relative_intensity": null, "raman_active": false, "kinetic_energy": "H 99%", "motion": "stretches Pt–H antisymmetrically"}, {"frequency_cm-1": 2064, "symmetry": "A1g", "relative_intensity": null, "raman_active": true, "kinetic_energy": "H 100%", "motion": "stretches Pt–H antisymmetrically"}, {"frequency_cm-1": 2066, "symmetry": "B2g", "relative_intensity": null, "raman_active": true, "kinetic_energy": "H 100%", "motion": "stretches Pt–H"}, {"frequency_cm-1": 2072, "symmetry": "A1g", "relative_intensity": null, "raman_active": true, "kinetic_energy": "H 100%", "motion": "stretches Pt–H symmetrically"}, {"frequency_cm-1": 2074, "symmetry": "B2g", "relative_intensity": null, "raman_active": true, "kinetic_energy": "H 100%", "motion": "stretches Pt–H"}]}, "ground_state": {"method": "r²SCAN", "program": "dft", "energy_above_hull_meV_per_atom": 0, "magnetic_order": "none"}, "notes_on_the_results": {"notes": ["By symmetry, the optical modes are 2A1g + 2B1g + 3B2g + 5Eg, seen in Raman spectra alone; 3A2u + 7Eu, seen in infrared spectra alone; and A1u + A2g + 3B1u, seen in neither.", "The second strongest line, at 1661 cm⁻¹, is 99% as strong as the strongest, so a small error could make them change places.", "The Born charges, as means over directions and each element's atoms, are 1.09 for Rb, −0.80 for Pt and −0.34 for H. A line's dipole needn't follow from the mean Born charges, since their principal values run from −1.86 to −0.27 for Pt and from −0.96 to 0.04 for H."]}, "run_times": {"this_property": ["r²SCAN DFPT Γ-point phonons, permittivity and Born charges with their ground state (14 atoms, 36 k-points, further k-points of its own for the field's response): 19 s on 16 vCPUs (AMD EPYC)."]}}